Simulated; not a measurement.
{"formula": "Gd3(BO3)2F3", "space_group": "C2/c", "property": "infrared spectrum", "method": {"name": "r²SCAN, from the harmonic vibrations at Γ and the Born charges, with those charges from Berry phases, and with the electronic permittivity in HSE06", "program": "dft", "known_error": "In our tests of r²SCAN on 200 measured infrared and Raman lines of 41 crystals, half of the frequencies were within 1.6% and nine in ten within 7%, soft ones worst, but no intensity was compared with a measurement; none of those tests was on a magnet."}, "notes": ["In our tests HSE06's electronic permittivity was 5% below the measured one in MnO, and 7 to 25% below PBEsol+U's in four oxides.", "By symmetry, the optical modes are 20Ag + 22Bg, seen in Raman spectra alone; and 19Au + 20Bu, seen in infrared spectra alone.", "Only a few kinds of bond are examined in naming a mode's motion, so it may also stretch others.", "The magnetic order has less symmetry than the atoms, and the modes are averaged over its domains, so any splitting that it causes is left out.", "The lines are at their harmonic, transverse frequencies. Stability away from Γ wasn't calculated. Intensities are areas, averaged over directions and for a mole of the formula as it's written. A relative one has the largest as 100, and is null where symmetry forbids the line. Brackets give the direction of the field that is absorbed. Only the main shares of the kinetic energy are given.", "The remaining notes are on the crystal's structure and ground state.", "The gap in r²SCAN is typically 20 to 30% too narrow, by our tests.", "r²SCAN can choose the wrong magnetic order, or give one to a crystal that really has none."], "caution": "The crystal's structure or ground state is in some doubt; see the notes after the results.", "structure": {"cell": {"a": 12.733, "b": 6.203, "c": 8.271, "beta": 97.33}, "sites": [["Gd", "4e", 0, 0.0998, 0.25], ["Gd", "8f", 0.1771, 0.3944, 0.6785], ["B", "8f", 0.1801, 0.0926, 0.0219], ["O", "8f", 0.1496, 0.2295, 0.1373], ["O", "8f", 0.1482, 0.1055, 0.8573], ["O", "8f", 0.24, 0.4454, 0.4257], ["F", "4e", 0, 0.4792, 0.25], ["F", "8f", 0.052, 0.1783, 0.5388]], "relaxed_in": "r²SCAN", "starting_structure": "a calculated one from the Materials Project"}, "values": {"infrared_active_lines": 39, "strongest_line_cm-1": 1295, "its_intensity_km_per_mol": 2565, "total_intensity_km_per_mol": 9608, "highest_polar_longitudinal_frequency_cm-1": 1402, "lines": [{"frequency_cm-1": 77, "symmetry": "Ag", "relative_intensity": null, "raman_active": true, "kinetic_energy": "Gd 94%"}, {"frequency_cm-1": 81, "symmetry": "Bg", "relative_intensity": null, "raman_active": true, "kinetic_energy": "Gd 96%"}, {"frequency_cm-1": 93, "symmetry": "Au (∥ b)", "relative_intensity": 2, "raman_active": false, "kinetic_energy": "Gd 88%"}, {"frequency_cm-1": 108, "symmetry": "Bu (⊥ b)", "relative_intensity": 1, "raman_active": false, "kinetic_energy": "Gd 93%"}, {"frequency_cm-1": 113, "symmetry": "Bg", "relative_intensity": null, "raman_active": true, "kinetic_energy": "Gd 82%"}, {"frequency_cm-1": 116, "symmetry": "Bu (⊥ b)", "relative_intensity": 8, "raman_active": false, "kinetic_energy": "Gd 66%, F 20%"}, {"frequency_cm-1": 121, "symmetry": "Ag", "relative_intensity": null, "raman_active": true, "kinetic_energy": "Gd 92%"}, {"frequency_cm-1": 122, "symmetry": "Bg", "relative_intensity": null, "raman_active": true, "kinetic_energy": "F 47%, Gd 46%"}, {"frequency_cm-1": 124, "symmetry": "Au (∥ b)", "relative_intensity": 0, "raman_active": false, "kinetic_energy": "Gd 75%"}, {"frequency_cm-1": 124, "symmetry": "Ag", "relative_intensity": null, "raman_active": true, "kinetic_energy": "Gd 88%"}, {"frequency_cm-1": 133, "symmetry": "Bg", "relative_intensity": null, "raman_active": true, "kinetic_energy": "Gd 70%, F 23%"}, {"frequency_cm-1": 136, "symmetry": "Ag", "relative_intensity": null, "raman_active": true, "kinetic_energy": "Gd 91%"}, {"frequency_cm-1": 145, "symmetry": "Bu (⊥ b)", "relative_intensity": 4, "raman_active": false, "kinetic_energy": "F 61%, Gd 36%"}, {"frequency_cm-1": 151, "symmetry": "Bg", "relative_intensity": null, "raman_active": true, "kinetic_energy": "Gd 71%, F 24%"}, {"frequency_cm-1": 156, "symmetry": "Au (∥ b)", "relative_intensity": 1, "raman_active": false, "kinetic_energy": "Gd 79%, F 18%"}, {"frequency_cm-1": 158, "symmetry": "Bu (⊥ b)", "relative_intensity": 0, "raman_active": false, "kinetic_energy": "F 69%, O 22%"}, {"frequency_cm-1": 172, "symmetry": "Ag", "relative_intensity": null, "raman_active": true, "kinetic_energy": "O 47%, F 43%"}, {"frequency_cm-1": 179, "symmetry": "Au (∥ b)", "relative_intensity": 12, "raman_active": false, "kinetic_energy": "Gd 38%, F 33%, O 26%"}, {"frequency_cm-1": 182, "symmetry": "Bg", "relative_intensity": null, "raman_active": true, "kinetic_energy": "F 47%, Gd 32%, O 19%", "motion": "stretches Gd–F"}, {"frequency_cm-1": 183, "symmetry": "Bu (⊥ b)", "relative_intensity": 7, "raman_active": false, "kinetic_energy": "Gd 65%, F 19%"}, {"frequency_cm-1": 195, "symmetry": "Bu (⊥ b)", "relative_intensity": 22, "raman_active": false, "kinetic_energy": "Gd 42%, F 32%, O 23%"}, {"frequency_cm-1": 195, "symmetry": "Au (∥ b)", "relative_intensity": 2, "raman_active": false, "kinetic_energy": "F 54%, O 25%, Gd 18%"}, {"frequency_cm-1": 201, "symmetry": "Bg", "relative_intensity": null, "raman_active": true, "kinetic_energy": "Gd 38%, O 38%, F 18%"}, {"frequency_cm-1": 214, "symmetry": "Ag", "relative_intensity": null, "raman_active": true, "kinetic_energy": "O 48%, F 41%"}, {"frequency_cm-1": 216, "symmetry": "Bg", "relative_intensity": null, "raman_active": true, "kinetic_energy": "F 80%, O 16%"}, {"frequency_cm-1": 217, "symmetry": "Bu (⊥ b)", "relative_intensity": 7, "raman_active": false, "kinetic_energy": "F 47%, O 37%"}, {"frequency_cm-1": 218, "symmetry": "Au (∥ b)", "relative_intensity": 17, "raman_active": false, "kinetic_energy": "O 50%, F 25%", "motion": "stretches Gd–O"}, {"frequency_cm-1": 220, "symmetry": "Ag", "relative_intensity": null, "raman_active": true, "kinetic_energy": "F 69%, O 24%"}, {"frequency_cm-1": 226, "symmetry": "Bg", "relative_intensity": null, "raman_active": true, "kinetic_energy": "F 66%, Gd 30%", "motion": "stretches Gd–F"}, {"frequency_cm-1": 236, "symmetry": "Bu (⊥ b)", "relative_intensity": 2, "raman_active": false, "kinetic_energy": "O 67%, F 26%"}, {"frequency_cm-1": 254, "symmetry": "Bu (⊥ b)", "relative_intensity": 8, "raman_active": false, "kinetic_energy": "F 66%, O 25%", "motion": "stretches Gd–F"}, {"frequency_cm-1": 256, "symmetry": "Ag", "relative_intensity": null, "raman_active": true, "kinetic_energy": "O 66%, F 22%", "motion": "shifts BO₃ groups"}, {"frequency_cm-1": 257, "symmetry": "Au (∥ b)", "relative_intensity": 2, "raman_active": false, "kinetic_energy": "F 53%, O 37%", "motion": "stretches Gd–F and Gd–O"}, {"frequency_cm-1": 258, "symmetry": "Bg", "relative_intensity": null, "raman_active": true, "kinetic_energy": "O 71%, F 21%", "motion": "turns BO₃ groups"}, {"frequency_cm-1": 271, "symmetry": "Bu (⊥ b)", "relative_intensity": 9, "raman_active": false, "kinetic_energy": "F 46%, O 35%"}, {"frequency_cm-1": 278, "symmetry": "Ag", "relative_intensity": null, "raman_active": true, "kinetic_energy": "F 66%, O 28%", "motion": "stretches Gd–F"}, {"frequency_cm-1": 289, "symmetry": "Bg", "relative_intensity": null, "raman_active": true, "kinetic_energy": "F 55%, O 34%"}, {"frequency_cm-1": 292, "symmetry": "Au (∥ b)", "relative_intensity": 0, "raman_active": false, "kinetic_energy": "O 66%, F 30%"}, {"frequency_cm-1": 305, "symmetry": "Au (∥ b)", "relative_intensity": 0, "raman_active": false, "kinetic_energy": "O 52%, F 45%"}, {"frequency_cm-1": 312, "symmetry": "Bg", "relative_intensity": null, "raman_active": true, "kinetic_energy": "O 77%", "motion": "stretches Gd–O"}, {"frequency_cm-1": 317, "symmetry": "Ag", "relative_intensity": null, "raman_active": true, "kinetic_energy": "O 61%, F 29%", "motion": "stretches Gd–O"}, {"frequency_cm-1": 330, "symmetry": "Au (∥ b)", "relative_intensity": 4, "raman_active": false, "kinetic_energy": "O 61%, F 28%", "motion": "stretches Gd–O"}, {"frequency_cm-1": 330, "symmetry": "Ag", "relative_intensity": null, "raman_active": true, "kinetic_energy": "O 83%", "motion": "turns BO₃ groups"}, {"frequency_cm-1": 335, "symmetry": "Bu (⊥ b)", "relative_intensity": 14, "raman_active": false, "kinetic_energy": "O 48%, F 35%", "motion": "stretches Gd–O"}, {"frequency_cm-1": 342, "symmetry": "Au (∥ b)", "relative_intensity": 3, "raman_active": false, "kinetic_energy": "F 57%, O 32%", "motion": "stretches Gd–F"}, {"frequency_cm-1": 355, "symmetry": "Bg", "relative_intensity": null, "raman_active": true, "kinetic_energy": "O 78%", "motion": "stretches Gd–O"}, {"frequency_cm-1": 358, "symmetry": "Bu (⊥ b)", "relative_intensity": 7, "raman_active": false, "kinetic_energy": "O 54%, F 33%", "motion": "stretches Gd–O"}, {"frequency_cm-1": 362, "symmetry": "Ag", "relative_intensity": null, "raman_active": true, "kinetic_energy": "O 52%, F 41%", "motion": "stretches Gd–O and Gd–F"}, {"frequency_cm-1": 363, "symmetry": "Bg", "relative_intensity": null, "raman_active": true, "kinetic_energy": "O 66%, B 18%", "motion": "shifts BO₃ groups"}, {"frequency_cm-1": 377, "symmetry": "Bg", "relative_intensity": null, "raman_active": true, "kinetic_energy": "O 76%, F 21%", "motion": "turns BO₃ groups"}, {"frequency_cm-1": 389, "symmetry": "Ag", "relative_intensity": null, "raman_active": true, "kinetic_energy": "O 61%, F 24%", "motion": "stretches Gd–O"}, {"frequency_cm-1": 399, "symmetry": "Bu (⊥ b)", "relative_intensity": 4, "raman_active": false, "kinetic_energy": "O 79%", "motion": "turns BO₃ groups"}, {"frequency_cm-1": 405, "symmetry": "Bg", "relative_intensity": null, "raman_active": true, "kinetic_energy": "F 58%, O 38%", "motion": "stretches Gd–F"}, {"frequency_cm-1": 411, "symmetry": "Au (∥ b)", "relative_intensity": 0, "raman_active": false, "kinetic_energy": "O 59%, F 25%, B 15%", "motion": "stretches Gd–O"}, {"frequency_cm-1": 422, "symmetry": "Bu (⊥ b)", "relative_intensity": 3, "raman_active": false, "kinetic_energy": "O 91%", "motion": "turns BO₃ groups"}, {"frequency_cm-1": 458, "symmetry": "Ag", "relative_intensity": null, "raman_active": true, "kinetic_energy": "O 52%, F 31%, B 16%", "motion": "stretches Gd–O and Gd–F"}, {"frequency_cm-1": 490, "symmetry": "Au (∥ b)", "relative_intensity": 0, "raman_active": false, "kinetic_energy": "O 94%", "motion": "turns BO₃ groups"}, {"frequency_cm-1": 553, "symmetry": "Au (∥ b)", "relative_intensity": 0, "raman_active": false, "kinetic_energy": "O 91%", "motion": "bends BO₃ groups"}, {"frequency_cm-1": 556, "symmetry": "Bg", "relative_intensity": null, "raman_active": true, "kinetic_energy": "O 87%", "motion": "bends BO₃ groups"}, {"frequency_cm-1": 564, "symmetry": "Ag", "relative_intensity": null, "raman_active": true, "kinetic_energy": "O 90%", "motion": "bends BO₃ groups"}, {"frequency_cm-1": 581, "symmetry": "Bu (⊥ b)", "relative_intensity": 0, "raman_active": false, "kinetic_energy": "O 92%", "motion": "bends BO₃ groups"}, {"frequency_cm-1": 649, "symmetry": "Ag", "relative_intensity": null, "raman_active": true, "kinetic_energy": "O 92%", "motion": "bends BO₃ groups"}, {"frequency_cm-1": 650, "symmetry": "Bu (⊥ b)", "relative_intensity": 6, "raman_active": false, "kinetic_energy": "O 90%", "motion": "bends BO₃ groups"}, {"frequency_cm-1": 657, "symmetry": "Au (∥ b)", "relative_intensity": 2, "raman_active": false, "kinetic_energy": "O 92%", "motion": "bends BO₃ groups"}, {"frequency_cm-1": 679, "symmetry": "Bg", "relative_intensity": null, "raman_active": true, "kinetic_energy": "O 93%", "motion": "bends BO₃ groups"}, {"frequency_cm-1": 691, "symmetry": "Au (∥ b)", "relative_intensity": 14, "raman_active": false, "kinetic_energy": "B 68%, O 31%", "motion": "bends BO₃ groups"}, {"frequency_cm-1": 692, "symmetry": "Bu (⊥ b)", "relative_intensity": 17, "raman_active": false, "kinetic_energy": "B 71%, O 28%", "motion": "bends BO₃ groups"}, {"frequency_cm-1": 764, "symmetry": "Bg", "relative_intensity": null, "raman_active": true, "kinetic_energy": "B 73%, O 26%", "motion": "bends BO₃ groups"}, {"frequency_cm-1": 769, "symmetry": "Ag", "relative_intensity": null, "raman_active": true, "kinetic_energy": "B 68%, O 31%", "motion": "bends BO₃ groups"}, {"frequency_cm-1": 918, "symmetry": "Bu (⊥ b)", "relative_intensity": 0, "raman_active": false, "kinetic_energy": "O 98%", "motion": "stretches B–O symmetrically"}, {"frequency_cm-1": 926, "symmetry": "Au (∥ b)", "relative_intensity": 0, "raman_active": false, "kinetic_energy": "O 98%", "motion": "stretches B–O symmetrically"}, {"frequency_cm-1": 930, "symmetry": "Bg", "relative_intensity": null, "raman_active": true, "kinetic_energy": "O 99%", "motion": "stretches B–O symmetrically"}, {"frequency_cm-1": 931, "symmetry": "Ag", "relative_intensity": null, "raman_active": true, "kinetic_energy": "O 99%", "motion": "stretches B–O symmetrically"}, {"frequency_cm-1": 1188, "symmetry": "Au (∥ b)", "relative_intensity": 44, "raman_active": false, "kinetic_energy": "B 75%, O 25%", "motion": "stretches B–O antisymmetrically"}, {"frequency_cm-1": 1192, "symmetry": "Ag", "relative_intensity": null, "raman_active": true, "kinetic_energy": "B 73%, O 27%", "motion": "stretches B–O antisymmetrically"}, {"frequency_cm-1": 1205, "symmetry": "Bg", "relative_intensity": null, "raman_active": true, "kinetic_energy": "B 71%, O 28%", "motion": "stretches B–O antisymmetrically"}, {"frequency_cm-1": 1209, "symmetry": "Bu (⊥ b)", "relative_intensity": 45, "raman_active": false, "kinetic_energy": "B 73%, O 27%", "motion": "stretches B–O antisymmetrically"}, {"frequency_cm-1": 1274, "symmetry": "Ag", "relative_intensity": null, "raman_active": true, "kinetic_energy": "B 75%, O 25%", "motion": "stretches B–O antisymmetrically"}, {"frequency_cm-1": 1295, "symmetry": "Bu (⊥ b)", "relative_intensity": 100, "raman_active": false, "kinetic_energy": "B 76%, O 24%", "motion": "stretches B–O antisymmetrically"}, {"frequency_cm-1": 1299, "symmetry": "Bg", "relative_intensity": null, "raman_active": true, "kinetic_energy": "B 75%, O 25%", "motion": "stretches B–O antisymmetrically"}, {"frequency_cm-1": 1386, "symmetry": "Au (∥ b)", "relative_intensity": 6, "raman_active": false, "kinetic_energy": "B 74%, O 26%", "motion": "stretches B–O antisymmetrically"}]}, "ground_state": {"method": "r²SCAN", "program": "dft", "energy_above_hull_meV_per_atom": 16, "magnetic_order": "ferrimagnetic", "kind_of_order_is_decided_in_this_method": false}, "notes_on_the_results": {"notes": ["The Born charges, as means over directions and each element's atoms, are 3.92 for Gd, 2.23 for B, −2.01 for O and −1.38 for F. A line's dipole needn't follow from the mean Born charges, since their principal values run from 1.11 to 3.13 for B, from −2.70 to −1.32 for O and from −1.91 to −0.72 for F.", "The remaining notes are on the crystal's structure and ground state.", "The magnetic order is undecided, since the lowest states are too close to rank with confidence."]}, "run_times": {"this_property": ["r²SCAN finite-difference Γ-point phonons with their ground state (28 atoms, 30 k-points, spin-polarised): 30 min on 16 vCPUs (Intel Xeon).", "r²SCAN single point with Berry-phase polarisation, 85 runs (28 atoms, 48 k-points, spin-polarised): 16 to 83 s each on 16 vCPUs, summing to 46 min.", "HSE06 single point (28 atoms, 9 k-points, spin-polarised): 25 s on 16 vCPUs (AMD EPYC).", "HSE06 DFPT permittivity and Born charges with their ground state (28 atoms, 9 k-points, further k-points of its own for the field's response, spin-polarised): 8.3 min on 16 vCPUs (AMD EPYC).", "Together these used 23 vCPU-hours."]}}